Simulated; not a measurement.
{"formula": "Yb6Cu16Al7", "space_group": "Fm-3m", "property": "orbital make-up of the electronic states", "method": {"name": "r²SCAN, with Löwdin's projections of the states", "program": "our DFT code", "known_error": "In our tests on 61 crystals, our DFT code and VASP agreed within 0.05 eV on a centre and 1 point on a share nine times in ten, but another choice of orbitals often changes a share by 10 to 60% of itself, and typically moves a centre by 0.1 eV, or by 0.3 for an early metal's d and 0.7 for a metal's p."}, "notes": ["Our DFT code projects the states on free atoms' orbitals, made orthogonal by Löwdin's method, and our own script averages over energy, so counts and shares are approximate.", "A shell's centre is the mean energy of the middle 80% of its filled states, over all its element's atoms, and its marks are the means around their 10% and 90% points. Its count includes its share of the bonds, so a formally empty shell has one too.", "Energies are from the Fermi level, and states are counted down to −12 eV, or −17 for Yb 5d and Al 3p. A shell may have gaps between its marks, so its centre is a mean and needn't be a level. Weight in a distant band can pull a mark far out, and the centre too.", "Densities of states are of both spins, and are converged to about 5%, except beside narrow peaks and in dips. Those at the Fermi level are averaged over about 0.1 eV, so beside a steep edge they take in its tail.", "The rest of the states lies in shells that aren't named, such as most elements' outer s, or in no orbital, as between the atoms. Most metals' empty p shells aren't projected on, so their neighbours' counts and shares take in part of that weight.", "The d shell of Yb is wide enough to take in part of the neighbours' states, so its weight in the filled states and at the Fermi level can be too high.", "These states are calculated without spin–orbit coupling, which would split Yb 4f.", "The remaining notes are on the crystal's structure and ground state.", "r²SCAN binds trivalent Yb too weakly, by about 0.6 eV for each Yb atom beyond its usual error, and divalent YbCl₂ by 0.4, in our tests against measurement. It also puts Yb's filled 4f levels too high, which narrows the gap of a compound of divalent Yb or closes it."], "caution": "The crystal's structure or ground state is in some doubt; see the notes after the results.", "values": {"filled_shells": {"Yb 5d": {"electrons_per_atom": 2.2, "centre_eV": -2.79, "lower_mark_eV": -6.9, "upper_mark_eV": -0.3}, "Yb 4f": {"electrons_per_atom": 13.6, "centre_eV": -0.66, "lower_mark_eV": -1.0, "upper_mark_eV": -0.3}, "Cu 3d": {"electrons_per_atom": 9.7, "centre_eV": -3.32, "lower_mark_eV": -4.4, "upper_mark_eV": -2.4}, "Al 3p": {"electrons_per_atom": 2.6, "centre_eV": -2.97, "lower_mark_eV": -6.0, "upper_mark_eV": -0.5}}, "states_at_the_fermi_level_per_eV_per_atom": 1.0, "mean_states_per_eV_per_atom_in_ranges_from_the_fermi_level": {"−1.5 to 0 eV": 2.31, "−0.3 to 0 eV": 1.1, "0 to 0.3 eV": 0.63, "0 to 1.5 eV": 0.39}, "shares_at_the_fermi_level_percent": {"Yb 4f": 61, "Yb 5d": 13, "Al 3p": 12, "Cu 3d": 6, "the rest": 9}, "states_at_the_fermi_level_per_eV_per_atom_of_its_element": {"Yb 5d": 0.65, "Yb 4f": 2.96, "Cu 3d": 0.1, "Al 3p": 0.48}}, "structure": {"cell": {"a": 12.22}, "sites": [["Yb", "24e", 0.2875, 0, 0], ["Cu", "32f", 0.1226, 0.1226, 0.1226], ["Cu", "32f", 0.3262, 0.3262, 0.3262], ["Al", "4a", 0, 0, 0], ["Al", "24d", 0, 0.25, 0.25]], "relaxed_in": "r²SCAN", "starting_structure": "a calculated one from the Materials Project"}, "ground_state": {"method": "r²SCAN", "program": "our DFT code", "energy_above_hull_meV_per_atom": 0, "magnetic_order": "ferrimagnetic", "kind_of_order_is_decided_in_this_method": false}, "notes_on_the_results": {"notes": ["Within 1.5 eV of the Fermi level the density of states, per eV and atom and averaged over about 0.1 eV, is highest (7.79) at −0.75 eV. It stays above half of that from −0.83 to −0.63 eV. Within 1.5 eV of the Fermi level it is lowest (0.23) at +1.35 eV.", "The remaining notes are on the crystal's structure and ground state.", "The magnetic order is undecided, since the lowest states are too close to rank with confidence. DFT often gives a metal weak moments that the real one lacks, so this one's may not be real.", "Spin–orbit coupling takes the ground state's density of states at the Fermi level from 1.00 to 1.51 per eV per atom. So large a change may come from a sharp peak, and is then unreliable.", "Spin–orbit coupling takes the ground state's largest spin moment from 0.30 to 0.15 μB."]}, "run_times": {"this_property": ["Our DFT code, r²SCAN single point with density of states, with its SCF unconverged (29 atoms, 5×5×5 k-mesh, 10×10×10 k-mesh for the density of states, spin-polarised): 9.7 min on 16 vCPUs (Intel Xeon).", "Our DFT code, r²SCAN single point with density of states (29 atoms, 5×5×5 k-mesh, 10×10×10 k-mesh for the density of states, spin-polarised): 11 min on 32 vCPUs (AMD EPYC).", "Our DFT code, r²SCAN single point with density of states (29 atoms, 8×8×8 k-mesh, 10×10×10 k-mesh for the density of states, spin-polarised): 28 min on 16 vCPUs (AMD EPYC).", "Together these used 16 vCPU-hours."]}}